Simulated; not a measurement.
{"formula": "Ca2Pt4GaSi3", "space_group": "P-4m2", "property": "optical response and colour of a metal", "method": {"name": "r²SCAN", "program": "dft", "known_error": "In our tests on 21 metals, its reflectance near 633 nm missed the measured one by 4 percentage points in the median, but by 19 to 28 in copper, TiN and AuAl₂, and in an earlier test by 38 in VN."}, "notes": ["The spectrum is that of independent particles, without local fields or spin–orbit coupling. The free electrons' damping isn't calculated, but taken as 0.1 eV. The transitions between bands are smeared by 0.1 eV, and their lifetimes, which would smooth peaks and dips, are left out.", "A reflectance is a flat surface's at normal incidence, and the colour is that of its mirror reflection in daylight. They and ε are means over polarisations. The film is free-standing and has that mean ε, and the sunlight is AM1.5G. The sphere is far smaller than the wavelength, and a value for a range is a mean over photon energy.", "The lowest plasmon is taken as the first energy at which ε₁ rises through zero with an ε₂ under 2, or under 5 if that zero is sharp. The strongest peak of energy loss can lie far higher. Over 8 eV ε₁ often grazes zero, so the plasmon can be many eV wide, and another zero could have counted. Its energy hasn't been tested against measurement."], "structure": {"cell": {"a": 4.198, "c": 10.024}, "sites": [["Ca", "2g", 0, 0.5, 0.2521], ["Pt", "1a", 0, 0, 0], ["Pt", "1b", 0.5, 0.5, 0], ["Pt", "2g", 0, 0.5, 0.635], ["Ga", "1c", 0.5, 0.5, 0.5], ["Si", "1d", 0, 0, 0.5], ["Si", "2g", 0, 0.5, 0.8714]], "relaxed_in": "r²SCAN", "starting_structure": "a calculated one from the Alexandria database"}, "values": {"unscreened_plasma_energy_of_free_electrons_eV": 4.62, "least_unscreened_plasma_energy_over_polarisations_eV": 2.59, "polarisation_of_plasmon_and_onset": "across c", "lowest_plasmon_eV": 17.01, "interband_onset_eV": null, "reflectance_percent": {"450 nm": 50, "550 nm": 61, "633 nm": 65, "650 nm": 66}, "permittivity_at_633_nm": {"ε1": -10, "ε2": 13}, "interband_ε2": {"0.5 eV": 78, "0.75 eV": 55, "1 eV": 48, "1.25 eV": 27, "1.5 eV": 21, "2 eV": 12, "3 eV": 7.5, "5 eV": 6.5}, "plasmonic_quality_−ε1/ε2_at_633_nm": 0.78, "colour_CIELAB": {"L*": 82, "a*": -2, "b*": 10, "C*": 10}, "sunlight_absorbed_by_an_opaque_piece_percent": 34, "daylight_through_a_10_nm_film_percent": 35, "width_of_hyperbolic_range_eV": 0.0, "absorption_of_a_small_sphere_in_water_um2_per_um3": {"400 to 700 nm": 27, "700 to 1350 nm": 4.9}, "mean_interband_ε2_from_800_to_2500_nm": 44}, "ground_state": {"method": "r²SCAN", "program": "dft", "energy_above_hull_meV_per_atom": 5, "magnetic_order": "none"}, "notes_on_the_results": {"notes": ["The free electrons' plasma energy is 4.62 eV (5.4 across c and 2.6 along c). The plasmon is given for light polarised across c, where the crystal conducts best. That polarisation's ε₁ first rises through zero at 3.88 eV, but with an ε₂ of 6.0 that is too damped to count as a plasmon. The lowest zero that is sharp, or has little loss, is the plasmon at 17.01 eV. By axis, the lowest plasmons are: none under 8 eV (a zero at 3.88 eV is too damped) across c and 3.40 eV (a zero at 0.17 eV is too damped) along c.", "For light polarised across c, the ε₂ of the transitions between bands is already over 1 at 0.3 eV, the lowest energy that is looked at, so no onset is given. A clear window, in which it stays under 1 just above the plasmon, is looked for only where the plasmon lies under 5 eV.", "At 633 nm, by axis, ε is −6.5 + 12i across c and −18 + 15i along c. Depending on the polarisation, it reflects 59% across c and 76% along c, a contrast of 17 points.", "Between 0.5 and 5 eV, a small sphere of it in water absorbs with its most prominent peak at 3.24 eV, where its cross-section for each volume is 53 μm² per μm³ and ε is −1.4 + 3.6i for the polarisation that absorbs most. The sphere's plasmon needs ε₁ near −3.5 and a small ε₂.", "From 5.89 eV to 7.47 eV, ε₁ is negative for one polarisation and positive for another, and that is the widest of several such stretches. But to count as hyperbolic it has to be larger in size than ε₂ in both, and no such range is 0.05 eV wide. Within that stretch it comes nearest at 6.12 eV, where ε is 1.2 + 5.6i across c and −0.94 + 6.2i along c."]}, "run_times": {"this_property": ["r²SCAN single point with independent-particle optics (10 atoms, 384 k-points, 192-point k-mesh for the optics, 146 bands, k·p interpolation between the k-points): 96 s on 4 vCPUs (AMD EPYC)."]}}